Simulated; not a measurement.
{"formula": "CuGa2O4", "space_group": "Imma", "property": "refractive index and optical absorption", "method": {"name": "r²SCAN by independent particles, moved to HSE06's gap, without excitons, local fields, phonons or spin–orbit coupling", "program": "dft", "known_error": "We have no test on magnets, and in our tests on 54 other crystals with direct gaps over 1.2 eV, it missed the refractive index measured below the gap by 3% on average."}, "notes": ["The onsets share the error of HSE06's gap. In our tests on nine magnetic oxides of copper, HSE06's gap was always wider than the measured one, by 1.4 eV on average.", "The remaining notes are on the crystal's structure and ground state.", "r²SCAN can choose the wrong magnetic order, or give one to a crystal that really has none."], "caution": "Some of these results are doubtful; see the notes after them.", "structure": {"cell": {"a": 5.673, "b": 5.782, "c": 8.718}, "sites": [["Cu", "4c", 0.25, 0.25, 0.25], ["Ga", "4a", 0, 0, 0], ["Ga", "4e", 0, 0.25, 0.6402], ["O", "8h", 0, 0.0148, 0.2329], ["O", "8i", 0.2354, 0.25, 0.9866]], "relaxed_in": "r²SCAN", "starting_structure": "a calculated one from the Materials Project"}, "values": {"refractive_index_at_long_wavelengths": 1.98, "electronic_permittivity": 3.91, "refractive_index_at_589_nm": 2.04, "refractive_index_at_589_nm_by_polarisation": {"along a": 2.07, "along b": 2.07, "along c": 1.98}, "birefringence_at_long_wavelengths": 0.086, "birefringence_at_589_nm": 0.098, "abbe_number": 19, "onset_of_direct_absorption_at_1_per_μm_eV": 3.21, "onset_above_band_gap_eV": 0.0, "onset_of_direct_absorption_at_10_per_μm_eV": 3.31, "direct_absorption_at_589_nm_per_μm": 0, "efficiency_of_an_ideal_solar_cell_0.5_μm_thick_by_direct_absorption_percent": 2.6}, "ground_state": {"method": "r²SCAN", "program": "dft", "energy_above_hull_meV_per_atom": 35, "magnetic_order": "antiferromagnetic"}, "notes_on_the_results": {"notes": ["Every transition is moved up by 1.95 eV, which makes the least direct gap 3.21 eV, as in HSE06. That is also its band gap.", "The transition across r²SCAN's least direct gap is weak: its Kane energy 2|p|²/m is 0.01 eV, as a mean over polarisations (0.04 along a, 0.00 along b and 0.00 along c). The first transition at that point whose mean Kane energy is 1 eV or more lies 2.85 eV higher.", "The polarisations' onsets lie close together: their spread, from where one reaches 1 per μm to where all do, is 0.02 eV.", "Up to 10 eV, the mean ε₂, smoothed, has peaks of 1.2 at 3.4 eV, 2.3 at 4.1 eV, 2.5 at 6.1 eV and 2.6 at 6.9 eV.", "The shift exceeds the gap that it corrects, so the strength of the absorption near the edge is uncertain. Where that absorption is strong, the index is uncertain too, even at long wavelengths. In a magnet one shift for all transitions is crude, and those within an ion's own shell, which colour many such crystals, are missing. Its magnetic order, with its orbitals, has less symmetry than the given structure, and so adds to any difference between polarisations. Domains, or warmth, would average that part out.", "The order of its spins splits polarisations that the given structure makes alike, so the spread of the onsets is unsure, and the birefringence may owe something to that order.", "The remaining notes are on the crystal's structure and ground state.", "Learned potentials relaxed some other structures of this formula and put them higher, and DFT didn't calculate them, so one may still be lower.", "Without a U, the gap in r²SCAN of a compound with moments on an open d shell can be several times too narrow."]}, "run_times": {"this_property": ["HSE06 single point with band energies (28 atoms, 30 k-points, bands at 2 k-points, spin-polarised): 4.3 min on 16 vCPUs (AMD EPYC).", "r²SCAN single point with independent-particle optics, 2 runs (28 atoms, 192 k-points, spin-polarised): 89 s (1 k-point for the optics, 35 empty bands) and 38 min (69 empty bands) on 16 vCPUs (AMD EPYC).", "Together these used 12 vCPU-hours."]}}